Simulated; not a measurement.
{"title": "AsH₂* → AsH* + H*, at two bonded surface atoms (Ga–AsH₂ and As–H) on GaAs(110)", "sort": "decomposition of an adsorbed fragment", "process": "epitaxy on GaAs from the vapour, or its doping, pretreatment or contamination", "equation": "AsH₂* → AsH* + H*", "surface": "GaAs(110): unreconstructed, and the face of cleavage rather than the usual one of growth. It is clean but for the reacting site. The site is two bonded surface atoms (Ga and As), of which the first bears AsH₂ and the second H. In the equation, * marks a group on the surface.", "series": [{"series": "decomposition of an adsorbed fragment, as the reaction changes (crystal: GaAs; face: (110); cover of the other sites: none; site: two bonded surface atoms; other atom's group: H)", "what_changes": "the reaction", "here": "AsH₂* → AsH* + H*, at two bonded surface atoms (Ga–AsH₂ and As–H)"}, {"series": "decomposition of an adsorbed fragment, as the crystal changes (reaction: AsH₂* → AsH* + H*; face: (110); cover of the other sites: none; site: two bonded surface atoms; other atom's group: H)", "what_changes": "the crystal", "here": "GaAs, at two bonded surface atoms (Ga–AsH₂ and As–H)"}], "method": {"slab": "The slab has 5 atomic layers, and was built at the bulk's r²SCAN+rVV10 lattice constants. Its lowest layer is held, as is the underside's ending of H. The top's reconstruction and cover were chosen, and weren't tested against others. For this record DFT relaxed all but the 24 held atoms of the slab's 76 (Ga₃₀As₃₁H₁₅), in a periodic cell of 11.98 by 11.30 Å at 90° (1.35 nm²) that is 25 Å high.", "dft": "Plane-wave PAW DFT in our DFT code, with a cutoff of 510 eV (around which the plane waves fade out), a 2×2 mesh of k-points shifted from Γ by 0.5 and 0.5 of a step, Gaussian smearing of 0.02 eV and a dipole correction. Structures were converged on r²SCAN+rVV10's own forces, to 0.03 eV/Å unless a doubt says otherwise, by our optimiser, in which a learned potential only chooses the next point. Each energy is then a single point with a search for lower electronic states, magnetic ones included. The values in HSE06-D3(BJ), rev-vdW-DF2 and RPBE are such single points on r²SCAN+rVV10's structures, and not those methods' own minima or saddles. RPBE has no dispersion term, so can put a state that dispersion binds, as it does a large adsorbed molecule, far too high.", "search": "Paths were searched with the potential PET-MAD (PET-MAD-S 1.6, learned from r²SCAN without spin), with D3(BJ) added. From 14 choices of reacting atoms it relaxed 100 poses with the bonds half made, tried to climb from 15 of them to saddles, and drove the bonds from 10 other starts, and found 17 paths, repeats included. The choices were of these sorts: the group's H moves to a surface As atom that is three or more bonds from its site, and its As atom bonds to a surface As atom that is bonded to its site; the group's H moves to a surface As atom that is three or more bonds from its site, and its As atom bonds to a surface As atom that is three or more bonds from its site; the group's H moves to a surface As atom that is bonded to its site, and its As atom bonds to a surface As atom that is bonded to its site; the group's H moves to a surface As atom that is bonded to its site, and its As atom bonds to a surface As atom that is three or more bonds from its site; the group's H moves to a surface Ga atom that is three or more bonds from its site, and its As atom bonds to a surface As atom that is bonded to its site; the group's H moves to a surface Ga atom that is three or more bonds from its site, and its As atom bonds to a surface As atom that is three or more bonds from its site. 5 of the lowest paths were then tried in DFT. The record gives one that runs downhill from the gas if there is one, and otherwise the lowest, preferring those without side reactions. Each saddle has a negative curvature in DFT, and was followed down on both sides. A lower path, or another reaction altogether, may exist.", "zero_point_terms": "They are harmonic, from the vibrations of 11 atoms at and around the reacting bonds, with all the others held. Each is for r²SCAN+rVV10's own states, and needn't suit a method whose value is between others.", "warnings": "The optimiser's points go through the program's interface for dynamics, which can warn of a trajectory's energy whenever the search jumps to an unrelated structure. A real change of electronic state at a given structure shows against its single point, and is then listed as a doubt."}, "known_errors": ["This sort of step missed our check against measurements. Against a barrier that we estimated from the measured lifetime of SiH₃ on Si(001) and an assumed prefactor, with zero-point terms added and the lowest of our mechanisms, r²SCAN+rVV10 was 0.34 eV too low (36% of its size). On the same structures the error was 0.34 eV (37%) in HSE06-D3(BJ), 0.53 eV (56%) in rev-vdW-DF2, 0.40 eV (43%) in RPBE.", "In 94 random steps of this kind, a second search with two to four times the tries found a path more than 0.1 eV lower, or one with no barrier, in 6, where barriers averaged 1.0 eV. Six slower ones hadn't ended, and neither search can find a mechanism that wasn't among its routes.", "On our structures, mostly of non-metals, VASP's single points repeated 133 of r²SCAN+rVV10's barriers to 0.008 eV on average (1% of their mean size), and 159 reaction energies to 0.012 eV (1%). A finer k-mesh moved such values by under 0.01 eV on average (under 1%), and by 0.17 eV at most.", "Energies are electronic ones, extrapolated to no smearing, with no zero-point, thermal or entropy terms and no spin–orbit coupling. They hold for this slab and coverage, and the slab's size wasn't varied for this case."], "doubts": ["Some of these results are doubtful; see the notes after them."], "reacting_bonds": {"site_and_mechanism": "the group's H moves to a surface As atom that is three or more bonds from its site, and its As atom bonds to a surface As atom that is three or more bonds from its site", "bonds_to_form": ["H76–As9", "As74–As8"], "bonds_to_break": ["As74–H76"]}, "outcome": "One saddle was found on the path.", "values": [{"quantity": "barrier", "definition": "The energy of the saddle less that of the surface before the step.", "eV": {"r²SCAN+rVV10": 1.68, "HSE06-D3(BJ)": 1.71, "rev-vdW-DF2": 1.44, "RPBE": 1.55}, "agreement": "The slab's 3 methods with dispersion span 0.27 eV, or 16% of r²SCAN+rVV10's value.", "zero_point_term_to_add_eV": {"r²SCAN+rVV10": -0.04}}, {"quantity": "reverse barrier", "definition": "The energy of the saddle less that of the path's end.", "eV": {"r²SCAN+rVV10": 0.03, "HSE06-D3(BJ)": 0.07, "rev-vdW-DF2": 0.09, "RPBE": 0.05}, "agreement": "The slab's 3 methods with dispersion span 0.06 eV.", "zero_point_term_to_add_eV": {"r²SCAN+rVV10": -0.01}}, {"quantity": "reaction energy", "definition": "The energy of the path's end less that of the surface before the step. It's negative where the step releases energy. The product is the minimum in which this path ends, and may not be the lowest.", "eV": {"r²SCAN+rVV10": 1.65, "HSE06-D3(BJ)": 1.64, "rev-vdW-DF2": 1.35, "RPBE": 1.5}, "agreement": "The slab's 3 methods with dispersion agree on the sign, and span 0.30 eV, or 18% of r²SCAN+rVV10's value. RPBE, without dispersion, has the same sign as r²SCAN+rVV10.", "zero_point_term_to_add_eV": {"r²SCAN+rVV10": -0.02}}, {"quantity": "reaction energy to the lowest product found", "definition": "The same equation's energy, to the lowest product of a separate search over sites and conformers, which was built by rule and relaxed by DFT. No path to that product was calculated. This case's series take this value. Its route or site, before it relaxed: with the group's As atom in the trough, on three atoms of the surface. In it Ga5 is bonded to As17, As3, As74 and As2; Ga6 is bonded to As3, As1 and As18; As9 is bonded to Ga21, Ga12, As74 and Ga11; Ga11 is bonded to H75, As8, As23 and As9; As74 is bonded to H76, As9 and Ga5; H75 is bonded to Ga11.", "eV": {"r²SCAN+rVV10": 0.13, "HSE06-D3(BJ)": 0.12, "rev-vdW-DF2": 0.08, "RPBE": 0.19}, "agreement": "The slab's 3 methods with dispersion agree on the sign, and span 0.05 eV, or 38% of r²SCAN+rVV10's value. RPBE, without dispersion, has the same sign as r²SCAN+rVV10."}], "rate_constants": {"about": "log₁₀ of rates in s⁻¹ over one saddle at one site, by harmonic transition-state theory. Each takes its method's energies, and r²SCAN+rVV10's quantum vibrations of the atoms that the zero-point terms cover, with those under 50 cm⁻¹ raised to that. The spread is that of the methods with dispersion. It isn't the whole error, since tunnelling, other paths, anharmonic motion and the other atoms' entropy are left out. None is given where a barrier is too low for the theory, or from a molecule that the method binds by under 3kT. They haven't been checked against measurements, and aren't rates of growth or etching.", "tables": [{"of": "From the surface before the step over the saddle.", "rates": [{"celsius": 400, "log10_per_second": {"r²SCAN+rVV10": 0.3, "HSE06-D3(BJ)": 0.1, "rev-vdW-DF2": 2.1, "RPBE": 1.2}, "spread_in_decades": 2.0}, {"celsius": 550, "log10_per_second": {"r²SCAN+rVV10": 2.6, "HSE06-D3(BJ)": 2.4, "rev-vdW-DF2": 4.0, "RPBE": 3.3}, "spread_in_decades": 1.6}, {"celsius": 700, "log10_per_second": {"r²SCAN+rVV10": 4.1, "HSE06-D3(BJ)": 4.0, "rev-vdW-DF2": 5.4, "RPBE": 4.8}, "spread_in_decades": 1.4}]}, {"of": "Backwards from the path's end over the saddle.", "rates": [{"celsius": 400, "log10_per_second": {"r²SCAN+rVV10": null, "HSE06-D3(BJ)": 12.0, "rev-vdW-DF2": 11.8, "RPBE": 12.1}}, {"celsius": 550, "log10_per_second": {"r²SCAN+rVV10": null, "HSE06-D3(BJ)": 12.1, "rev-vdW-DF2": 11.9, "RPBE": 12.2}}, {"celsius": 700, "log10_per_second": {"r²SCAN+rVV10": null, "HSE06-D3(BJ)": 12.1, "rev-vdW-DF2": 12.0, "RPBE": 12.2}}]}]}, "states": {"about": "All of these are r²SCAN+rVV10's, unless a key names another method. An atom's number is its place in the cell, and a bonded neighbour is any atom within about 1.3 times the sum of the covalent radii, which at a saddle can be a mere contact. Energies count from the surface before the step, with any arriving gas far away. An imaginary wavenumber is from DFT's curvature along a direction that the optimiser's model gave, so its size is a lower limit. Stiff vibrations are the harmonic ones above 1300 cm⁻¹, of the atoms around the reacting bonds alone. A slab's gap and edges are those of the whole thin slab at its k-points, surface states and underside included, so they aren't the material's own. Those points omit Γ, so they can overstate even the slab's gap, and serve only to compare states. The dipole is the whole cell's, and is positive where its positive end is on top.", "in_order": [{"state": "the surface before the step", "is": "a minimum", "energy_eV": 0.0, "lengths_Å": {"H76–As9": 5.23, "As74–As8": 3.88, "As74–H76": 1.53}, "stiff_vibrations_per_cm": [2136, 2165], "bonded_neighbours_Å": {"As8": "Ga10 2.41, Ga11 2.42, Ga20 2.47", "As9": "Ga12 2.41, Ga11 2.41, Ga21 2.48", "As74": "H75 1.52, H76 1.53, Ga5 2.44", "H76": "As74 1.53"}, "bader_charges_e": {"As8": -0.62, "As9": -0.61, "As74": 0.29, "H76": -0.26}, "gap_eV": {"r²SCAN+rVV10": 1.78, "HSE06-D3(BJ)": 2.17}, "band_edges_from_the_vacuum_eV": {"r²SCAN+rVV10": {"highest_filled": -5.49, "lowest_empty": -3.71}, "HSE06-D3(BJ)": {"highest_filled": -5.68, "lowest_empty": -3.51}}, "dipole_e_Å": -0.14}, {"state": "the path's start", "is": "a minimum", "energy_eV": 0.0, "lengths_Å": {"H76–As9": 3.66, "As74–As8": 3.91, "As74–H76": 1.52}}, {"state": "the saddle", "is": "a saddle", "energy_eV": 1.68, "lengths_Å": {"H76–As9": 1.51, "As74–As8": 3.13, "As74–H76": 3.09}, "angles_deg": {"As74–H76–As9": 128, "H76–As74–As8": 81}, "imaginary_wavenumber_per_cm": 39, "stiff_vibrations_per_cm": [2085, 2191], "bonded_neighbours_Å": {"As8": "Ga11 2.38, Ga20 2.51, Ga10 2.51", "As9": "H76 1.51, Ga11 2.44, Ga12 2.45, Ga21 2.50", "As74": "H75 1.53, Ga5 2.37", "H76": "As9 1.51"}, "bader_charges_e": {"As8": -0.4, "As9": -0.34, "As74": -0.19, "H76": -0.16}, "gap_eV": {"r²SCAN+rVV10": 0.49, "HSE06-D3(BJ)": 0.73}, "dipole_e_Å": -0.32}, {"state": "the path's end", "is": "a minimum", "energy_eV": 1.65, "lengths_Å": {"H76–As9": 1.51, "As74–As8": 2.69, "As74–H76": 3.29}, "stiff_vibrations_per_cm": [2134, 2198], "bonded_neighbours_Å": {"As8": "Ga11 2.40, Ga20 2.52, Ga10 2.68, As74 2.69", "As9": "H76 1.51, Ga11 2.44, Ga12 2.46, Ga21 2.50", "As74": "H75 1.52, Ga5 2.43, As8 2.69", "H76": "As9 1.51"}, "bader_charges_e": {"As8": -0.35, "As9": -0.33, "As74": -0.09, "H76": -0.19}, "gap_eV": {"r²SCAN+rVV10": 0.83, "HSE06-D3(BJ)": 1.09}, "dipole_e_Å": -0.14}]}, "structures": {"about": "Positions in Å of the reacting groups and the atoms that hold them, with the vacuum along +z. The slab is periodic in its plane, so two bonded atoms may be printed a cell apart. The minima and saddles are r²SCAN+rVV10's.", "the path's start": "Ga5 6.22 2.78 15.38; As8 3.98 6.80 15.50; As9 7.99 6.80 15.48; Ga10 1.99 7.98 14.80; Ga11 5.98 7.98 14.83; Ga12 9.98 8.00 14.81; Ga20 4.04 5.58 13.35; Ga21 7.96 5.58 13.32; As74 6.04 4.10 17.43; H75 5.72 2.83 18.20; H76 7.53 3.91 17.67", "the saddle": "Ga5 6.20 2.89 15.48; As8 4.11 6.54 15.66; As9 8.07 7.08 15.10; Ga10 2.15 7.87 14.81; Ga11 5.82 7.99 14.87; Ga12 10.27 8.12 14.79; Ga20 4.09 5.54 13.36; Ga21 7.96 5.49 13.17; As74 5.72 4.38 17.26; H75 7.22 4.64 17.44; H76 8.07 6.11 16.25", "the path's end": "Ga5 6.15 2.89 15.35; As8 4.27 6.28 15.78; As9 8.16 7.10 15.07; Ga10 2.28 7.72 14.71; Ga11 5.84 7.87 14.91; Ga12 10.37 8.14 14.77; Ga20 4.07 5.56 13.38; Ga21 7.98 5.51 13.15; As74 5.62 4.41 17.17; H75 7.01 5.02 17.17; H76 8.26 6.11 16.20"}, "notes_on_the_results": {"doubts": ["Another proposed path, which might be lower, came to nothing in DFT. A fragment took another site first."]}, "run_times": ["relaxations with the learned potential PET-MAD and D3(BJ) (76 atoms): 41 s on 8 vCPUs (AMD EPYC).", "search for the step's paths with the learned potential PET-MAD and D3(BJ) (76 atoms): 2,869 s on 16 vCPUs (AMD EPYC).", "r²SCAN+rVV10 relaxation in our DFT code, with the learned potential PET-MAD choosing the steps, 6 runs (76 atoms): 57 to 303 s each on 16 vCPUs (AMD EPYC, AMD EPYC 9755, Intel Xeon).", "r²SCAN+rVV10 single point in our DFT code, with a search for lower electronic states, 9 runs (76 atoms): 111 to 562 s each on 16 vCPUs (AMD EPYC, AMD EPYC 9755, Intel Xeon).", "r²SCAN+rVV10 search for saddles and their ends in our DFT code, with the learned potential PET-MAD choosing the steps (76 atoms): 3,903 s on 16 vCPUs (AMD EPYC).", "search for the lowest product with the learned potential PET-MAD and D3(BJ) (76 atoms): 195 s on 16 vCPUs (AMD EPYC).", "rev-vdW-DF2 single point in our DFT code, with a search for lower electronic states, 2 runs (76 atoms): 168 to 210 s each on 16 vCPUs (AMD EPYC 9755, Intel Xeon).", "RPBE single point in our DFT code, with a search for lower electronic states, 2 runs (76 atoms): 143 to 144 s each on 16 vCPUs (AMD EPYC 9755, Intel Xeon).", "HSE06-D3(BJ) single point in our DFT code, with a search for lower electronic states, 2 runs (76 atoms): 21 s each on one H100.", "ωB97M-V single point in our DFT code, with a search for lower electronic states (76 atoms): 57 s on one H100.", "rev-vdW-DF2 single points on 2 structures in our DFT code, with a search for lower electronic states (76 atoms): 711 s on 16 vCPUs (Intel Xeon).", "RPBE single points on 2 structures in our DFT code, with a search for lower electronic states (76 atoms): 572 s on 16 vCPUs (Intel Xeon).", "HSE06-D3(BJ) single points on 2 structures in our DFT code, with a search for lower electronic states (76 atoms): 46 s on one H100.", "r²SCAN+rVV10 force constants by finite differences in our DFT code, 3 runs (76 atoms): 987 to 1,281 s each on 16 vCPUs (AMD EPYC)."]}